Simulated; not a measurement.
{"material": "amorphous Si₈₈Mg₁₂ oxynitride with 87% N", "family": "silicate glasses and oxynitrides", "design": {"base": "Si", "second": "Mg", "second_percent": 12, "third": null, "third_percent": 0, "fourth": null, "fourth_percent": 0, "nitrogen": 87}, "nominal_atomic_percent": {"Mg": 5.19, "N": 49.34, "O": 7.37, "Si": 38.09}, "method": "One cell of this glass, which learned potentials quenched from the melt and DFT then relaxed. One cell's values scatter about the glass's. Springs kept the hot anions from pairing. So fast a quench leaves more disorder than a real glass has, and the composition may really crystallise or unmix. VASP then calculated the cells in r²SCAN+rVV10 at one k-point, without spin. A cell counts as relaxed if no force is over 0.15 eV/Å. A learned potential proposes how the ions follow a strain or a field, and directions in which it slides are pinned. That can leave one cell's modulus a fifth too high. The moduli are Voigt's averages, an upper bound. Neighbours are counted within 1.32 times the cation's usual distance to its three nearest anions, and their means are over the cations. The mean bond length averages each kind of bond's median. The formation energy is from the elements' crystals and molecules, whose runs had their own cutoff and k-meshes, with no correction. The electrons' responses are plain r²SCAN's. The spectrum is of independent electrons on a finer mesh, with the empty bands raised by HSE06's shift. Tauc's line is fitted where α is 30,000 to 200,000 per cm, and no gap is given where it ends well below the cells' lowest transitions. The index is at 633 nm, from ε∞ in a finite field, with that spectrum's dispersion.", "check_against_measurements": {"summary": "Against measurements on dense films and bulk glasses of oxides and oxynitrides, this method's mean error, and its root-mean-square error in a change, were: density 1% low and 5% (45 cases); Young's modulus 18% low and 21% (29 cases); index 1% high and 3% (34 cases); dielectric constant κ 3% low and 37% (76 cases); Tauc gap 13% low and 23% (31 cases, and 1 with no value). Over amorphous materials of all sorts, they were 1% high and 2% for 50 bond lengths, and 1% high and 13% for 53 coordination numbers. No formation energy or thermal conductivity was compared.", "properties": {"density": {"bar": "met", "least_change_taken_as_resolved": "12%"}, "Young's modulus": {"bar": "missed, with an error in a change of 21% (23% among films), against a bar of 11% and 64% for predicting no change", "least_change_taken_as_resolved": "26%"}, "refractive index": {"bar": "missed, with an error in a change of 4.1% among films, against a bar of 3.5% and 19% for predicting no change", "least_change_taken_as_resolved": "7%"}, "dielectric constant κ": {"bar": "missed, with an error in a change of 37% (45% among films), against a bar of 15% and 90% for predicting no change", "least_change_taken_as_resolved": "45%"}, "Tauc gap": {"bar": "missed, with an error in a change of 23%, against a bar of 9% and 39% for predicting no change", "least_change_taken_as_resolved": "26%"}, "mean bond length": {"bar": "missed, with an error in a change of 2.7% among films, against a bar of 2% and 22% for predicting no change", "least_change_taken_as_resolved": "4%"}, "mean coordination number": {"bar": "missed, with an error in a change of 13% (15% among films), against a bar of 10% and 69% for predicting no change", "least_change_taken_as_resolved": "17%"}}}, "atoms_in_the_cell": {"Mg": 5, "N": 48, "O": 7, "Si": 37}, "density_g_per_cm3": 2.892, "youngs_modulus_gpa": 202.374, "mean_coordination": 3.929, "mean_bond_length_angstrom": 1.762, "formation_energy_ev_per_atom": -1.281, "static_dielectric_constant": 8.111, "refractive_index": 1.962, "tauc_gap_ev": 4.165, "bulk_modulus_gpa": 133.521, "shear_modulus_gpa": 81.119, "electronic_dielectric_constant": 3.74, "hse06_gap_between_levels_at_gamma_ev": 3.881, "failures": [], "structure_from_the_learned_potential": {"cubic_cell_side_angstrom": 10.378, "positions_angstrom": {"Mg": [[7.071, 8.803, 3.96], [9.618, 7.16, 2.185], [3.279, 8.033, 4.963], [6.908, 4.179, 9.425], [3.586, 3.891, 4.426]], "N": [[8.464, 1.89, 6.757], [4.818, 2.539, 10.21], [3.652, 5.204, 9.566], [1.676, 6.411, 0.984], [9.056, 10.313, 8.676], [6.3, 8.742, 2.14], [9.135, 3.527, 4.601], [5.392, 3.773, 7.864], [6.438, 10.36, 10.061], [9.837, 9.199, 6.239], [0.036, 7.816, 9.055], [2.696, 2.741, 8.221], [5.743, 0.883, 6.354], [5.267, 7.747, 10.235], [9.874, 6.465, 5.459], [7.91, 8.152, 9.967], [7.182, 4.993, 6.004], [3.8, 3.524, 2.441], [0.721, 1.992, 6.327], [5.291, 6.574, 7.707], [10.271, 2.586, 9.031], [6.473, 2.546, 4.561], [1.955, 3.319, 0.37], [6.441, 7.549, 5.359], [8.159, 6.863, 7.592], [6.911, 5.116, 3.532], [7.718, 0.452, 4.217], [6.129, 4.594, 0.892], [4.033, 9.974, 1.022], [4.254, 10.078, 8.618], [6.311, 1.98, 1.759], [3.648, 8.107, 3.005], [3.35, 2.009, 5.37], [1.899, 0.485, 9.807], [2.754, 7.987, 9.117], [3.954, 9.547, 6.009], [7.899, 6.566, 1.458], [1.303, 7.53, 4.047], [9.117, 8.569, 3.591], [1.427, 8.823, 1.223], [6.605, 9.106, 7.677], [0.396, 0.302, 4.337], [9.655, 4.375, 7.139], [0.882, 2.979, 2.962], [2.134, 1.087, 2.135], [1.394, 9.956, 7.424], [7.615, 2.313, 9.491], [5.023, 0.273, 3.637]], "O": [[1.981, 4.933, 5.023], [8.685, 3.979, 1.984], [4.826, 5.283, 5.348], [8.915, 5.309, 9.518], [9.66, 0.754, 2.257], [1.032, 5.117, 9.134], [0.046, 5.465, 3.124]], "Si": [[0.852, 5.909, 4.519], [5.156, 9.915, 7.194], [4.402, 0.639, 5.215], [7.437, 3.891, 4.597], [8.851, 6.993, 9.176], [6.384, 1.316, 3.287], [4.158, 3.53, 8.964], [4.961, 9.482, 10.086], [7.548, 9.549, 9.077], [10.234, 9.215, 7.967], [2.359, 2.315, 6.633], [1.422, 7.718, 10.184], [2.355, 2.809, 1.96], [6.262, 6.022, 4.769], [0.564, 0.233, 6.023], [10.07, 4.297, 8.787], [2.158, 7.706, 2.368], [4.27, 6.829, 9.178], [2.612, 9.722, 8.6], [9.68, 2.954, 6.152], [6.628, 7.556, 7.082], [7.196, 1.383, 5.708], [8.776, 5.703, 6.514], [1.545, 2.172, 9.48], [5.14, 3.306, 1.383], [9.873, 3.913, 3.075], [2.369, 10.293, 0.974], [4.74, 9.316, 2.459], [9.217, 10.263, 3.585], [7.378, 5.057, 1.866], [2.133, 5.015, 10.356], [8.819, 1.657, 8.562], [5.52, 5.056, 6.902], [0.695, 1.279, 2.964], [6.373, 1.639, 0.03], [10.065, 8.092, 4.918], [6.787, 7.718, 0.874]]}}, "structure_relaxed_by_dft": {"cubic_cell_side_angstrom": 10.375, "positions_angstrom": {"Mg": [[7.077, 8.794, 3.964], [9.625, 7.162, 2.182], [3.234, 8.072, 4.963], [6.899, 4.182, 9.426], [3.595, 3.906, 4.42]], "N": [[8.474, 1.876, 6.744], [4.822, 2.545, 10.205], [3.647, 5.199, 9.551], [1.71, 6.4, 0.992], [9.054, 10.304, 8.673], [6.294, 8.738, 2.147], [9.136, 3.539, 4.599], [5.391, 3.757, 7.853], [6.438, 10.352, 10.071], [9.843, 9.181, 6.234], [0.037, 7.806, 9.06], [2.694, 2.741, 8.216], [5.748, 0.882, 6.338], [5.265, 7.737, 10.242], [9.869, 6.456, 5.46], [7.9, 8.15, 9.962], [7.178, 4.993, 6.01], [3.8, 3.528, 2.441], [0.727, 1.99, 6.324], [5.296, 6.573, 7.71], [10.266, 2.578, 9.037], [6.481, 2.546, 4.554], [1.964, 3.308, 0.374], [6.455, 7.547, 5.36], [8.165, 6.869, 7.596], [6.907, 5.123, 3.529], [7.714, 0.446, 4.198], [6.121, 4.611, 0.896], [4.025, 9.961, 1.026], [4.259, 10.073, 8.624], [6.307, 1.985, 1.751], [3.648, 8.105, 3.017], [3.357, 2.035, 5.361], [1.902, 0.486, 9.802], [2.759, 7.987, 9.123], [3.943, 9.566, 6.015], [7.915, 6.568, 1.445], [1.3, 7.52, 4.054], [9.121, 8.557, 3.582], [1.432, 8.816, 1.231], [6.601, 9.111, 7.673], [0.379, 0.308, 4.333], [9.648, 4.366, 7.145], [0.87, 2.975, 2.946], [2.133, 1.08, 2.145], [1.393, 9.95, 7.418], [7.6, 2.31, 9.467], [5.013, 0.282, 3.631]], "O": [[1.963, 4.893, 5.033], [8.678, 3.983, 1.981], [4.821, 5.283, 5.344], [8.893, 5.295, 9.511], [9.654, 0.74, 2.235], [1.019, 5.113, 9.153], [0.058, 5.468, 3.112]], "Si": [[0.852, 5.898, 4.528], [5.153, 9.929, 7.198], [4.393, 0.656, 5.208], [7.437, 3.894, 4.592], [8.843, 6.987, 9.188], [6.379, 1.319, 3.279], [4.154, 3.526, 8.953], [4.958, 9.474, 10.091], [7.543, 9.549, 9.075], [10.229, 9.201, 7.967], [2.362, 2.342, 6.619], [1.422, 7.713, 10.187], [2.355, 2.804, 1.966], [6.265, 6.023, 4.772], [0.559, 0.235, 6.019], [10.059, 4.287, 8.792], [2.163, 7.692, 2.369], [4.271, 6.825, 9.179], [2.617, 9.723, 8.59], [9.686, 2.949, 6.149], [6.633, 7.56, 7.083], [7.201, 1.376, 5.697], [8.775, 5.702, 6.522], [1.544, 2.17, 9.475], [5.135, 3.316, 1.38], [9.869, 3.918, 3.07], [2.364, 10.288, 0.975], [4.734, 9.317, 2.469], [9.212, 10.249, 3.569], [7.378, 5.068, 1.864], [2.139, 5.002, 10.357], [8.814, 1.652, 8.554], [5.514, 5.053, 6.907], [0.687, 1.277, 2.956], [6.369, 1.636, 0.026], [10.061, 8.081, 4.914], [6.784, 7.718, 0.877]]}}, "run_times": ["melt and quench on the learned potential PET-MAD-S 1.6 (with VASP's single points, to correct its pressure), 6 runs (97 to 102 atoms): 5,486 to 6,219 s each on 4 vCPUs (AMD EPYC, Intel Xeon).", "r²SCAN+rVV10 relaxation in VASP, 6 runs (97 to 102 atoms): 176 to 424 s each on 16 vCPUs (AMD EPYC, Intel Xeon).", "r²SCAN response to a field in VASP, 4 runs (97 to 102 atoms): 412 to 898 s each on 16 vCPUs (AMD EPYC).", "r²SCAN+rVV10 force constants in VASP, 4 runs (97 to 102 atoms): 405 to 697 s each on 16 vCPUs (AMD EPYC, Intel Xeon).", "r²SCAN+rVV10 elastic constants in VASP, 6 runs (97 to 102 atoms): 498 to 778 s each on 16 vCPUs (AMD EPYC, Intel Xeon).", "HSE06 levels in VASP, 4 runs (97 to 102 atoms): 107 to 198 s each on 16 vCPUs (AMD EPYC, Intel Xeon).", "r²SCAN optical spectrum in VASP, 4 runs (97 to 102 atoms): 346 to 650 s each on 16 vCPUs (AMD EPYC, Intel Xeon)."]}